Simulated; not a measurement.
{"formula": "InGa3P4", "space_group": "P-43m", "property": "dielectric response", "method": {"name": "r²SCAN perturbation theory, at 0 K", "program": "dft", "known_error": "In our tests against measurements, in r²SCAN, electronic permittivities of main-group and closed-shell compounds were typically 4% too high (65 crystals), and static ones under 20 were 4% off (85, mostly measured at room temperature)."}, "notes": ["The indices and the reflectance, at normal incidence, hold well below the gap and above the vibrations, and the polarisability is by Clausius and Mossotti's relation.", "Tensors have x along a and y in the plane of a and b, and a Born tensor is that of the atom at its site's listed position, with a row for each direction of the field.", "The listed frequencies are harmonic, at Γ and transverse, with each degenerate set given once. Stability away from Γ wasn't calculated.", "The static permittivity is for a cell that keeps its shape, so it leaves out any part from a piezoelectric strain.", "The remaining notes are on the crystal's structure and ground state.", "The gap in r²SCAN is typically 20 to 30% too narrow, by our tests."], "caution": "Some of these results are doubtful; see the notes after them.", "values": {"static_permittivity": 11.9, "electronic_permittivity": 9.54, "ionic_permittivity": 2.35, "refractive_index": 3.09, "principal_refractive_indices": [3.089, 3.089, 3.089], "birefringence": 0.0, "reflectance_below_the_gap": 0.261, "electronic_polarisability_Å3_per_formula_unit": 30.5, "static_permittivity_tensor": [[11.9, 0, 0], [0, 11.9, 0], [0, 0, 11.9]], "electronic_permittivity_tensor": [[9.54, 0, 0], [0, 9.54, 0], [0, 0, 9.54]], "born_charges_e": [{"site": "In", "mean": 2.36}, {"site": "Ga", "mean": 2.25, "tensor": [[2.48, 0, 0], [0, 2.14, 0], [0, 0, 2.14]]}, {"site": "P", "mean": -2.28, "tensor": [[-2.28, 0.07, 0.07], [0.07, -2.28, 0.07], [0.07, 0.07, -2.28]]}], "infrared_active_frequencies_cm-1": [87, 233, 340, 351], "permittivity_that_each_adds": [0.02, 0.02, 2.27, 0.04], "other_optical_frequencies_cm-1": [106, 336, 349, 368], "highest_polar_longitudinal_frequency_cm-1": 379}, "structure": {"cell": {"a": 5.566}, "sites": [["In", "1a", 0, 0, 0], ["Ga", "3c", 0, 0.5, 0.5], ["P", "4e", 0.2602, 0.2602, 0.2602]], "relaxed_in": "r²SCAN", "starting_structure": "an ordered model of a disordered alloy, made by putting other elements into a structure from the Materials Project or the Crystallography Open Database and relaxing it with the learned potential PET-OMat"}, "ground_state": {"method": "r²SCAN", "program": "dft", "energy_above_hull_meV_per_atom": 25, "magnetic_order": "none"}, "notes_on_the_results": {"notes": ["The k-mesh may be coarse for the vibrations. It wasn't refined further, since a small error in their forces would change the static permittivity by under 4%.", "Of the 2.35 that the ions add to the mean permittivity, 2.27 comes from the vibration at 340 cm⁻¹ (kinetic energy 71% P and 24% Ga). The polar vibrations' mean frequency, weighted by what each adds and taken over inverse squares, is 340 cm⁻¹. That leaves out those under 340 cm⁻¹, which together add only 0.05.", "The lowest optical vibration's kinetic energy is 47% In, 36% Ga and 17% P, and the highest one's 100% P."]}, "run_times": {"this_property": ["r²SCAN DFPT Γ-point phonons, permittivity and Born charges with their ground state (8 atoms, 5×5×5 k-mesh, 7×7×7 k-mesh for the density and further k-points of its own for the field's response): 20 s on 16 vCPUs (AMD EPYC)."]}}